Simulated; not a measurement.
{"formula": "Ba3SrZn2", "space_group": "P4mm", "property": "magnetic moments under pressure", "method": {"name": "r²SCAN+rVV10, from cells of slightly less and more volume with the shape and atoms relaxed, at 0 K", "program": "dft", "known_error": "In our tests of r²SCAN on three strongly magnetic metals, the net moment's fall with pressure was within 12% of the measured one in two of them, but three times too small in YFe₂, and in 29 crystals whose d ln m/d ln V was 1 or more, another meta-GGA found no magnetic order in half, and typically differed by a factor of two in the rest."}, "notes": ["Its molecules, chains or layers are only weakly bound to one another, so the modulus, and any slope per GPa, is rough."], "caution": "The crystal's structure or ground state is in some doubt; see the notes after the results.", "values": {"log_moment_slope_with_log_volume": 3.18, "hydrostatic_bulk_modulus_GPa": 15.9}, "structure": {"cell": {"a": 4.066, "c": 14.908}, "sites": [["Ba", "1a", 0, 0, 0], ["Ba", "1a", 0, 0, 0.256], ["Ba", "1b", 0.5, 0.5, 0.5094], ["Sr", "1b", 0.5, 0.5, 0.7606], ["Zn", "1a", 0, 0, 0.6419], ["Zn", "1b", 0.5, 0.5, 0.1293]], "relaxed_in": "r²SCAN+rVV10", "starting_structure": "a calculated one from the Open Quantum Materials Database"}, "ground_state": {"method": "r²SCAN+rVV10", "program": "dft", "energy_above_hull_meV_per_atom": 3, "magnetic_order": "antiferromagnetic", "kind_of_order_is_decided_in_this_method": false}, "notes_on_the_results": {"notes": ["With 2% less and more volume (steps of 0.02 in ln V), and the shape and atoms relaxed, in the same magnetic order, the pressure changes by +0.33 and −0.31 GPa, which is a bulk modulus of 15.9 GPa. Each 1% of volume changes a by 0.28% and c by 0.45%.", "The integral of the spin density's size, which is 0.18 μB per atom, changes by −7.25% when squeezed and by +5.46% when stretched, so d ln m/d ln V is 3.18.", "The remaining notes are on the crystal's structure and ground state.", "The magnetic order is undecided, since the lowest states are too close to rank with confidence. Only some starts reach its moments, and DFT often gives such a metal moments that the real one lacks, so this one's may not be real."]}, "run_times": {"this_property": ["r²SCAN+rVV10 relaxation in a fixed cell, 5 runs (12 atoms, 196 k-points, spin-polarised): from 47 s (1 step) to 2.0 min (3 steps) on 16 vCPUs, summing to 6.5 min."]}}